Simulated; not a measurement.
{"formula": "LiSrRuF6", "space_group": "P312", "property": "band gap", "method": {"name": "HSE06, without phonons or spin–orbit coupling", "program": "dft", "known_error": "In our one test on a magnet of a 4d or 5d metal HSE06's gap was about 2 eV wider than the measured one, and in 44 magnetic insulators of 3d metals it missed by 0.7 eV on average."}, "notes": ["The least direct gap is taken within one spin.", "HSE06's band edges were sought on its k-mesh, at points where the ground state's bands lie at or near their edges, and where its own levels pointed to a narrower gap. So a place that symmetry doesn't fix is usually taken from those bands, and is only rough.", "Excitations within a partly filled d shell can absorb light far below this gap.", "An atomic sphere holds only a third to three quarters of a 4d or 5d ion's spin.", "Coordinates of k are in the reciprocal axes of the conventional cell.", "The remaining notes are on the crystal's structure and ground state.", "r²SCAN can choose the wrong magnetic order, or give one to a crystal that really has none."], "caution": "The crystal's structure or ground state is in some doubt; see the notes after the results.", "values": {"band_gap_eV": 2.77, "gap_type": "indirect, but nearly direct", "valence_top_at": "M", "conduction_bottom_at": "Γ", "least_direct_gap_eV": 2.8, "least_direct_gap_at": "near k = (0, 0, 0.15)", "sizes_of_the_largest_moments_within_atomic_spheres_μB": {"Ru": 0.67}}, "structure": {"cell": {"a": 5.264, "c": 5.258}, "sites": [["Li", "1a", 0, 0, 0], ["Sr", "1d", "1/3", "2/3", 0.5], ["Ru", "1e", "2/3", "1/3", 0], ["F", "6l", 0.3395, 0.0272, 0.7898]], "relaxed_in": "r²SCAN", "starting_structure": "a calculated one from the Alexandria database"}, "ground_state": {"method": "r²SCAN", "program": "dft", "energy_above_hull_meV_per_atom": 43, "band_gap_eV": 0.87, "magnetic_order": "ferromagnetic", "kind_of_order_is_decided_in_this_method": false}, "notes_on_the_results": {"notes": ["Both edges belong to the minority spin.", "The remaining notes are on the crystal's structure and ground state.", "The magnetic order is undecided, since the lowest states are too close to rank with confidence.", "The ground state leaves out spin–orbit coupling, which is strong on Ru, and can change or remove the moments, and with them the order and any gap."]}, "run_times": {"this_property": ["HSE06 single point with band energies (9 atoms, 4×4×4 k-mesh, bands at 4 k-points, spin-polarised): 41 s on 16 vCPUs (Intel Xeon)."]}}